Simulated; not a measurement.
{"formula": "BaSr2Al2Sn2", "space_group": "Immm", "property": "electron–phonon coupling and superconductivity", "method": {"name": "Harmonic phonons and their coupling to the electrons by linear response in r²SCAN, without spin–orbit coupling, and then the isotropic Eliashberg equations, with an assumed μ* of 0.13, the conventional value (arXiv:cond-mat/9604124), which we take at the phonons' root mean square energy", "program": "dft", "known_error": "In our tests on 39 superconductors it gave 0.3 to 5.5 times the measured transition temperature, and typically 1.3 times, on 20 its λ was typically 1.5 times the value inferred from experiment, and a few metals that hardly superconduct, or don't, got transitions of up to 12 K."}, "notes": ["The mesh of phonons stands for a supercell 14 Å wide. The electrons' smearing of 0.4 eV, with which the phonons were calculated, can hide a weak charge-density wave. For the sums over the Fermi surface, the phonons and their coupling were interpolated onto a much denser mesh.", "A transition temperature of zero means that none was found down to 0.1 K."], "caution": "Some of these results are doubtful; see the notes after them.", "structure": {"cell": {"a": 4.537, "b": 5.131, "c": 19.993}, "sites": [["Ba", "2a", 0, 0, 0], ["Sr", "4j", 0.5, 0, 0.1829], ["Al", "4i", 0, 0, 0.4357], ["Sn", "4j", 0.5, 0, 0.3578]], "relaxed_in": "r²SCAN", "starting_structure": "a calculated one from the Open Quantum Materials Database"}, "values": {"electron_phonon_coupling_lambda": 0.33, "lambda_by_the_element_that_moves": {"Ba": 0.04, "Sr": 0.09, "Al": 0.13, "Sn": 0.07}, "three_lowest_branches_share_of_lambda_percent": 8, "most_strongly_coupled_share_of_the_zone_that_gives_half_of_lambda_percent": 40, "superconducting_temperature_K": 0.0, "superconducting_temperature_at_other_mu_star_K": {"0.10": 0.16, "0.16": 0}, "superconducting_temperature_anisotropic_K": 0.0, "sommerfeld_coefficient_with_phonon_enhancement_mJ_per_K2_per_mol_of_formula_units": 6.7, "states_of_both_spins_at_fermi_level_per_eV_per_atom": 0.31, "plasma_energy_eV": 2.2, "root_mean_square_fermi_speed_1e6_m_per_s": 0.45, "coupling_weighted_logarithmic_mean_phonon_energy_meV": 14, "coupling_weighted_root_mean_square_phonon_energy_meV": 17, "lambda_times_mean_square_phonon_energy_meV2": 92, "phonon_energy_below_which_half_of_lambda_lies_meV": 14, "highest_phonon_energy_meV": 45}, "ground_state": {"method": "r²SCAN", "program": "dft", "energy_above_hull_meV_per_atom": 0, "magnetic_order": "none"}, "notes_on_the_results": {"notes": ["With an eighth of the points on the mesh for the Fermi surface, λ comes out within 1%. The full mesh's density of states is within 3% of the converged one. The phonons' own mesh wasn't refined. The phonons were calculated directly at none of the wavevectors that would double the primitive cell, so an instability there could be missed."]}, "run_times": {"this_property": ["r²SCAN single point, 2 runs (7 atoms): 9 s (48 k-points) and 33 s (384 k-points) on 4 vCPUs (Intel Xeon).", "r²SCAN relaxation (7 atoms, 160 k-points, 2 steps): 4 s on 16 vCPUs (AMD EPYC).", "r²SCAN DFPT electron–phonon coupling with its ground state, Boltzmann resistivity and Eliashberg equations (7 atoms, 72 k-points, 9-point q-mesh, 1,944-point fine k- and q-mesh): 56 min on 16 vCPUs (Intel Xeon).", "Together these used 15 vCPU-hours."]}}